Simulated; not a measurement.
{"formula": "K2HI2O6Cl", "space_group": "Pca2_1", "property": "effective masses", "method": {"name": "r²SCAN without spin–orbit coupling or phonons, as the bare bands' conductivity masses, averaged over each edge's carriers at 300 K", "program": "The DFT code and BoltzTraP2 26.3.1", "known_error": "We have no test on bands as narrow as its holes', whose masses depend strongly on the functional, and whose real carriers often hop as small polarons, while in our tests the electrons' masses of 12 semiconductors were 8% off HSE06's."}, "notes": ["A carrier's mass is the harmonic mean over directions.", "The distance to the next band is the least at one k-point, among the states within 0.1 eV of the edge.", "Spin–orbit coupling on its heavy atoms can change the masses markedly.", "The remaining notes are on the crystal's structure and ground state.", "The gap in r²SCAN is typically 20 to 30% too narrow, by our tests."], "structure": {"cell": {"a": 15.07, "b": 6.55, "c": 8.596}, "sites": [["K", "4a", 0.0169, 0.0226, 0], ["K", "4a", 0.2331, 0.5604, 0.0103], ["H", "4a", 0.1034, 0.2858, 0.7366], ["I", "4a", 0.0359, 0.4996, 0.2647], ["I", "4a", 0.2178, 0.0622, 0.2721], ["Cl", "4a", 0.1246, 0.7783, 0.7276], ["O", "4a", 0.038, 0.2623, 0.7255], ["O", "4a", 0.0559, 0.4438, 0.0632], ["O", "4a", 0.1137, 0.1876, 0.3321], ["O", "4a", 0.1299, 0.6595, 0.3057], ["O", "4a", 0.1939, 0.0139, 0.0702], ["O", "4a", 0.2135, 0.2882, 0.7545]], "relaxed_in": "r²SCAN", "starting_structure": "a calculated one from the Materials Project"}, "values": {"electron_mass_mₑ": 1.0, "electron_masses_by_direction_mₑ": {"along b": 0.82, "along a": 0.96, "along c": 1.7}, "electron_density_of_states_mass_mₑ": 0.99, "effective_density_of_conduction_states_at_300_K_per_cm3": 2.5e+19, "conduction_bottom_at": "Γ", "distance_to_the_next_conduction_band_eV": 0.04, "hole_mass_mₑ": 3.5, "hole_masses_by_direction_mₑ": {"along a": 1.5, "along c": 8.0, "along b": 12}, "hole_density_of_states_mass_mₑ": 5.2, "effective_density_of_valence_states_at_300_K_per_cm3": 2.9e+20, "valence_top_at": "Γ", "distance_to_the_next_valence_band_eV": 0.0}, "ground_state": {"method": "r²SCAN", "program": "dft", "energy_above_hull_meV_per_atom": 0, "magnetic_order": "none"}, "run_times": {"this_property": ["r²SCAN single point with band energies, 6 runs (48 atoms, 12 k-points): from 41 s (bands at 24 k-points) to 10 min (bands at 320 k-points) on 16 vCPUs, summing to 25 min.", "r²SCAN single point with band energies (48 atoms, 12 k-points, bands at 1 k-point): 43 s on 4 vCPUs (Intel Xeon).", "BoltzTraP2, band interpolation and Boltzmann transport (48 atoms, 10 bands, 495 irreducible k-points): 17 s on 4 vCPUs (AMD EPYC).", "Together these used 6.8 vCPU-hours."]}}